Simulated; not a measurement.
{"formula": "CeS2I2", "space_group": "C2/m", "property": "Bader charges", "method": {"name": "r²SCAN+rVV10, with Bader's analysis of the density", "program": "our DFT code", "known_error": "In our tests on over 100 crystals, our DFT code's and VASP's mean charges of an element differed by 0.01 e in the median, and by about 0.3 e at most, in perchlorates, where our DFT code's match a calculation with all the electrons."}, "notes": ["A Bader charge is not an oxidation state: in a salt it's usually smaller, and in an alloy it also counts how the atoms share the space.", "Our own script averages the atoms' charges, and gives any maximum of the density on a bond between two like atoms of a non-metal or metalloid to those atoms.", "The values leave out spin–orbit coupling.", "The remaining notes are on the crystal's structure and ground state.", "r²SCAN leaves the 4f electron of trivalent Ce at the Fermi level, which can make an insulator a metal. A partly filled 4f shell has several states in r²SCAN, and a calculation can end in one that is up to 0.1 eV per atom above the lowest."], "caution": "The crystal's structure or ground state is in some doubt; see the notes after the results.", "structure": {"cell": {"a": 7.608, "b": 13.04, "c": 7.576, "beta": 111.08}, "sites": [["Ce", "4g", 0, 0.1443, 0], ["S", "4i", 0.1234, 0, 0.2898], ["S", "4i", 0.2873, 0, 0.127], ["I", "8j", 0.2425, 0.1875, 0.7447]], "relaxed_in": "r²SCAN+rVV10", "starting_structure": "a calculated one, made by putting other elements into a structure from the Materials Project or the Crystallography Open Database and relaxing it with the learned potential PET-OMat"}, "values": {"mean_charges_e": {"Ce": 1.85, "S": -0.42, "I": -0.51}, "mean_basin_volumes_Å3": {"Ce": 19.0, "S": 28.5, "I": 47.0}}, "ground_state": {"method": "r²SCAN+rVV10", "program": "our DFT code", "energy_above_hull_meV_per_atom": 20, "magnetic_order": "none"}, "notes_on_the_results": {"notes": ["The basins leave out 3% of the cell, where the density is under 0.001 electrons per bohr³.", "The remaining notes are on the crystal's structure and ground state.", "Another structure of this formula, one from Alexandria in space group P-1, lies 8 meV per atom below the crystal.", "At its size, the gap in r²SCAN+rVV10 is typically 20 to 40% too narrow, by our tests, and can be under half the real one.", "Its Ce comes out tetravalent, with no moment, which is doubtful in a compound without N, O, F or Cl: in our tests Ce was trivalent in all 30 such compounds that had a gap and a measured structure, though most of their formulas ask for that. So the real crystal, if it exists, may have moments on Ce, and then a narrower gap or none, whatever the method's usual error."]}, "run_times": {"this_property": ["Our DFT code, r²SCAN+rVV10 single point with Bader charges (10 atoms, 5×5×5 k-mesh): 31 s on 16 vCPUs (Intel Xeon)."]}}